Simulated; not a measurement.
{"step": "SiH4* → SiH3* + H*", "covered_by": "Cl*, 8 in the cell, or 7.2 a nm²", "face": "Mo(321)", "about": "Part of a network of reactions for the thermal atomic layer deposition of Mo on itself. The slab was cut from the crystal at rev-vdW-DF2's lattice (a = 3.149 Å), and is 8.2 Å thick, with its lowest 45% of atoms held. It has narrow (110) terraces, between close-packed steps. In rev-vdW-DF2's tests of this slab with Cl, CO and an adatom, a finer k-mesh than the energies' moved an energy of adsorption by up to 0.02 eV (0.9%), a wider cell (where the site was the same) by 0.010 eV (0.5%), and more held layers by 0.007 eV (0.4%), where the percentages are of those energies' mean size.", "method": "Plane-wave PAW DFT in our DFT code. rev-vdW-DF2 made the structures and vibrations, from starts that learned potentials proposed, and r²SCAN+rVV10, optB88-vdW and RPBE are single points on those structures. optB88-vdW is close kin to rev-vdW-DF2, so their agreement shows little. RPBE has no dispersion, so it binds large fragments too weakly, to the slab and to each other. A star marks what is adsorbed. Energies are electronic, with no zero-point energy unless they say so. PET-MAD ran with D3 dispersion. The slab is Mo66, with its lowest 30 atoms held, in a cell of 1.11 nm² by 25 Å, with a dipole correction. Its k-mesh is 2×2 shifted for structures and 3×3 for energies, which are extrapolated from a Gaussian smearing of 0.2 eV. Each energy had a search for lower electronic states. rev-vdW-DF2's also tested for a magnet, and the other methods have spin only where it found one. In a bond or a structure the slab's atoms are marked (s) and the layer's (l), and z is from the slab's highest atom under the layer alone. Atoms count as bonded within 1.22 times the sum of their covalent radii plus 0.1 Å, and hollows of different stacking aren't told apart. Wavenumbers are with the slab held still, so by the reduced mass the stretch of a bond to one of its atoms is too low, by up to about half where that atom is much the lighter. The layer is held still too, so the stretch of a heavy atom's bond to one of its light atoms can be several times too low. The layer's copies are spectators, and whatever the equation names is added to them. Every structure has that same count, which stay whole on the slab but are arranged anew, and its energy is taken against the layer alone, as its own search arranged it, which needn't be the lowest way. What is added can squeeze the spectators into the rest of a small cell, which can cost more than on a wide face at this coverage. Only a metal atom that is added, bare or in a complex, may bond to spectators, and not if one of its ligands is their like. Any other bond to one counts as another species, and so as another step. Whether such a layer would form, or last at a process's temperature, isn't tested here. Each reactant and product is at its lowest found, in a cell of its own with the whole layer. But SiH4* was sought by landing the free molecule, so a lower form may lie behind a barrier. A path may pass through such a form, and the values still count from the given one.", "the_layer_alone_in_rev-vdW-DF2": {"copies_by_their_bonds": {"Cl to 2 Mo": 5, "Cl to 3 Mo": 3}}, "search": "The learned potential PET-MAD began 18 scans and 40 guesses with the bonds half made, tried tops in 32 further arrangements of the spectators, and refined the lowest. DFT tried 3 of its lowest paths, and a lower one may exist. Moves between sites, of the spectators too, are taken to be faster than the step.", "known_errors": ["Against 15 barriers of small molecules on Ru, Rh, Ir and NiAl, derived from measurements (three are those of functionals that match molecular beams, one of them RPBE), the mean absolute error was 0.41 eV (46% of the mean size) in rev-vdW-DF2, 0.50 (55%) in r²SCAN+rVV10, 0.35 (39%) in optB88-vdW and 0.16 (18%) in RPBE. On average rev-vdW-DF2 put the 7 from the gas 0.56 eV (77%) too low, the 5 splittings on the surface 0.29 eV (31%) too low and the 3 recombinations 0.28 eV (22%) too high. In rev-vdW-DF2, 29 differences between them of over 0.2 eV (0.87 on average) were 58% off, and 86% had the right sign. So rev-vdW-DF2 missed our pass mark (0.2 eV and 25%, with differences under 50% off and 85% right in sign). RPBE met it. Trends between faces are barely tested. No measured case had a halogen, a precursor or a large ligand, or was on Mo or a silicide.", "That check is of clean faces. Among spectators only two values were checked, water's binding among O on Ru and CO's barrier to burning among O on Rh (with 0.44 of a layer, against the measured 0.5), and the mean absolute error was 0.18 eV (20% of the mean size) in rev-vdW-DF2, 0.33 (37%) in r²SCAN+rVV10, 0.18 (21%) in optB88-vdW and 0.27 (30%) in RPBE. These are too few for a pass.", "A lower arrangement may exist. A fragment that is no step's reactant has seldom had such a start.", "Of 161 random states and tops on covered faces, a search twice as long from another seed found one lower by over 0.1 eV for 29 (18%), by 1.12 eV at most, and only a higher one for 25. It found one for 1 of the 2 that had none.", "In 14 random cases with no spin in the narrower cells, VASP's r²SCAN+rVV10 gave the saddles' heights over their two ends within 0.008 eV of this program's on average (1.0% of their mean size), and 0.04 eV at worst."], "outcome": "The top is a saddle that was converged on DFT's forces, with a negative curvature along its mode. DFT relaxations from its two sides gave the structures before and after it. Those could stop at 0.05 eV/Å, so either may be a shelf and no true minimum.", "top_above_the_reactants_eV": {"covered": {"rev-vdW-DF2": 0.01, "r²SCAN+rVV10": 0.01, "optB88-vdW": 0.02, "RPBE": 0.02, "range": "0.01 eV, of values near zero (0.01 eV without RPBE)"}}, "top_above_the_free_molecule_eV": {"covered": {"rev-vdW-DF2": -0.89, "r²SCAN+rVV10": -1.11, "optB88-vdW": -0.66, "RPBE": 0.23, "range": "1.34 eV, 185% of their mean size (0.45 eV without RPBE)", "signs": "differ, but only by RPBE's"}}, "top_above_the_products_eV": {"covered": {"rev-vdW-DF2": 1.52, "r²SCAN+rVV10": 1.69, "optB88-vdW": 1.42, "RPBE": 1.53, "range": "0.27 eV, 18% of their mean size (0.27 eV without RPBE)"}}, "reaction_energy_eV": {"covered": {"rev-vdW-DF2": -1.51, "r²SCAN+rVV10": -1.68, "optB88-vdW": -1.4, "RPBE": -1.51, "range": "0.28 eV, 18% of their mean size (0.28 eV without RPBE)", "signs": "agree"}}, "entrance": "PET-MAD pressed the molecule through the layer onto the slab and lifted it off in several ways, and DFT relaxed only the highest point of the lowest one or two, with the height of its centre held and springs that keep its bonds from stretching far, which can raise it. A point whose layer then moved by over 0.8 Å is passed over, so the easiest way in may be lower. It lay 3.7 Å from the slab, and at -0.19 eV against the free molecule in rev-vdW-DF2. So no clear barrier over the gas was seen, but the potential may hide one further in.", "rates": {"about": "By transition-state theory, at kT/h over the highest in free energy of the top and the two sides, with no tunnelling, diffusion or count of equivalent paths. Where two fragments meet, a constant is per site, and is to be multiplied by both coverages. The adsorbate's atoms vibrate harmonically on a rigid slab, with imaginary modes and those under 50 cm⁻¹ raised to that, which understates the entropy of what is loosely bound. They leave out the layer's own vibrations and the entropy of its arrangements.", "°C": [200, 300, 400], "forward": {"rev-vdW-DF2_zero_point_change_to_the_top_eV": -0.04, "rev-vdW-DF2_prefactor_over_the_top_at_300_°C_per_s": "8.0e+12", "log10_rate_constant_per_s": {"rev-vdW-DF2": [13.0, 13.1, 13.1], "r²SCAN+rVV10": [13.0, 13.1, 13.1], "optB88-vdW": [13.0, 13.1, 13.1], "RPBE": [13.0, 13.1, 13.1], "range": [0.0, 0.0, 0.0], "range_without_RPBE": [0.0, 0.0, 0.0]}}, "backward": {"rev-vdW-DF2_zero_point_change_to_the_top_eV": -0.02, "rev-vdW-DF2_prefactor_over_the_top_at_300_°C_per_s": "1.7e+13", "log10_rate_constant_per_s": {"rev-vdW-DF2": [-3.1, -0.1, 2.0], "r²SCAN+rVV10": [-4.9, -1.6, 0.7], "optB88-vdW": [-1.9, 0.8, 2.8], "RPBE": [-3.0, -0.1, 2.0], "range": [3.0, 2.4, 2.1], "range_without_RPBE": [3.0, 2.4, 2.1]}}, "from_the_gas": {"about": "Of an ideal gas that is trapped at every collision, and then either leaves or takes this step, on 15 sites a nm². It assumes a free way to where the path begins, which may be a ready hole in the layer, so the real chance may be orders of magnitude lower.", "collisions_per_site_and_s_at_10_Pa": [14000.0, 13000.0, 12000.0], "log10_chance_per_collision_if_the_way_in_is_free": {"rev-vdW-DF2": [0.0, 0.0, 0.0], "r²SCAN+rVV10": [0.0, 0.0, 0.0], "optB88-vdW": [0.0, 0.0, 0.0], "RPBE": [-5.6, -5.1, -4.7], "range": [5.6, 5.1, 4.7], "range_without_RPBE": [0.0, 0.0, 0.0]}}}, "in_rev-vdW-DF2": {"apart": {"SiH4*": "Si to 2 Mo; H to 1 Mo (×2)", "H*": "H to 3 Mo", "SiH3*": "Si to 4 Mo; H to 1 Mo (×2)"}, "along_the_path": {"before": {"eV_against_the_top_on_the_structures_mesh": -0.01, "parting_Si1–H5_Å": 1.72, "bonded": "Si to 2 Mo; H to 1 Mo (×2)"}, "top": {"eV_against_the_top_on_the_structures_mesh": 0.0, "parting_Si1–H5_Å": 1.89, "bonded": "Si to 2 Mo; H to 1 Mo (×2)"}, "after": {"eV_against_the_top_on_the_structures_mesh": -0.17, "parting_Si1–H5_Å": 2.98, "bonded": "Si to 2 Mo; H to 1 Mo; H to 3 Mo"}}, "at_the_top": {"bonds_to_the_slab_Å": {"Si1–Mo(s)": [2.54, 2.62], "H3–Mo(s)": [1.9], "H5–Mo(s)": [1.82]}, "own_bonds_Å": {"Si1–H2": 1.49, "Si1–H3": 1.66, "Si1–H4": 1.5, "Si1–H5": 1.89}, "bader_charge_e": -0.41, "bader_charges_e": {"Si1": 1.8, "H2": -0.64, "H3": -0.55, "H4": -0.63, "H5": -0.38}, "work_function_eV": {"the_layer_alone": 5.08, "with_it": 4.99}, "wavenumbers_cm-1": "298i 114 194 303 436 453 580 695 779 923 1277 1348 1555 2098 2144", "to_the_nearest_spectators_Å": ["H3–Cl(l) 2.83", "H5–Cl(l) 2.99", "Si1–Cl(l) 3.61"]}}, "notes": ["The clean face's top is no saddle.", "In RPBE the reactant lies above the free molecule at this structure, so barriers and rates from that state mean little there."], "doubts": ["Some of these results are doubtful; see the notes after them."], "notes_on_the_results": {"doubts": ["In rev-vdW-DF2 4 of 7 starts of SiH4* didn't stay as they were. The lowest of those became SiH3* + H*, 0.00 eV below the given state, which may be short-lived.", "On PET-MAD 33 of 56 starts of SiH4* broke up, so it may split where it reaches the slab, as most of those starts put it in a ready hole in the layer. Its state is only the lowest that stayed whole."]}, "run_times": ["a search for a fragment's layers with the learned potential PET-MAD (84 atoms): 1,745 s on 16 vCPUs (AMD EPYC).", "anneals by molecular dynamics, and relaxations with a learned potential, and not DFT (74 atoms): 164 s on one shared H100.", "relaxations with a learned potential, and not DFT (74 atoms): 1 s on one shared H100.", "rev-vdW-DF2 relaxation of a slab in our DFT code, 5 runs (74 atoms): 88 to 108 s each on 16 vCPUs (AMD EPYC).", "rev-vdW-DF2 single point on a slab in our DFT code, with a search for lower electronic states, 3 runs (74 to 79 atoms): 23 to 435 s each on 16 vCPUs (AMD EPYC).", "a search for a fragment's poses with the learned potential PET-MAD (71 atoms): 229 s on 16 vCPUs (AMD EPYC).", "a search for a step's saddles with the learned potential PET-MAD, 2 runs (71 to 79 atoms): 276 to 530 s each on 16 vCPUs (AMD EPYC).", "a search for a fragment's poses among spectators with the learned potential PET-MAD (79 atoms): 450 s on 16 vCPUs (AMD EPYC).", "rev-vdW-DF2 search for a saddle and its ends in our DFT code, with the learned potential PET-MAD choosing the steps (79 atoms): 1,627 s on 16 vCPUs (Intel Xeon).", "r²SCAN+rVV10 single point on a slab in our DFT code, with a search for lower electronic states, 2 runs (74 to 79 atoms): 201 to 223 s each on 16 vCPUs (AMD EPYC).", "optB88-vdW single point on a slab in our DFT code, with a search for lower electronic states, 2 runs (74 to 79 atoms): 78 to 196 s each on 16 vCPUs (AMD EPYC, Intel Xeon).", "RPBE single point on a slab in our DFT code, with a search for lower electronic states, 2 runs (74 to 79 atoms): 65 to 128 s each on 16 vCPUs (AMD EPYC, Intel Xeon).", "rev-vdW-DF2 force constants of an adsorbate by finite differences in our DFT code (79 atoms): 862 s on 16 vCPUs (Intel Xeon)."]}